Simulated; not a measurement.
{"formula": "V3Mn2Ru", "space_group": "P4/mmm", "property": "plasma frequency and Fermi velocity", "method": {"name": "r²SCAN", "program": "The DFT code and BoltzTraP2 26.3.1", "known_error": "In our tests on 28 metals, its plasma frequencies missed the measured ones by 13% in the median and were mostly too high, most of all in the magnets Fe and FeSn, at 1.7 and 2.6 times the measured."}, "notes": ["BoltzTraP2 interpolated the bands from 1496 irreducible k-points. The sums over the Fermi surface are at 300 K, without spin–orbit coupling. The plasma frequency is Drude's, unscreened. All electrons are taken to have one mean free path λ, which isn't calculated. Correlations that make electrons heavier are left out.", "These are the figures of the magnetic order that is given, and can change much with that order.", "The remaining notes are on the crystal's structure and ground state.", "r²SCAN can give a metal moments that are too large, or that the real one lacks, and can choose the wrong order.", "r²SCAN's large moments on V made several metals' volumes over 5% too large in our tests."], "values": {"plasma_frequency_eV": 4.05, "rms_fermi_velocity_1e5_m_per_s": 3.66, "resistivity_times_mean_free_path_1e-16_ohm_m2": 12.2, "lowest_plasma_frequency_eV": 3.6, "highest_plasma_frequency_eV": 4.25, "resistivity_times_mean_free_path_along_best_axis_1e-16_ohm_m2": 10.8, "resistivity_times_mean_free_path_along_worst_axis_1e-16_ohm_m2": 16.6, "spin_polarisation_of_current_percent": 41}, "structure": {"cell": {"a": 2.988, "c": 8.986}, "sites": [["V", "1a", 0, 0, 0], ["V", "2g", 0, 0, 0.3306], ["Mn", "2h", 0.5, 0.5, 0.1642], ["Ru", "1d", 0.5, 0.5, 0.5]], "relaxed_in": "r²SCAN", "starting_structure": "a calculated one from the Open Quantum Materials Database"}, "ground_state": {"method": "r²SCAN", "program": "dft", "energy_above_hull_meV_per_atom": 17, "magnetic_order": "ferrimagnetic"}, "notes_on_the_results": {"notes": ["The plasma frequency is 4.25 eV in the ab plane and 3.60 along c, with a root mean square of 4.05.", "The resistivity times λ is 10.8 × 10⁻¹⁶ Ω m² in the ab plane and 16.6 along c, with a harmonic mean of 12.2.", "The mean plasma frequency is 3.40 eV for the majority spin and 2.19 eV for the minority spin, which add in squares. In these sums the two spins have 0.30 and 0.32 states per eV and atom, with root-mean-square velocities of 4.44 and 2.75 × 10⁵ m/s. With one relaxation time, the current's spin polarisation is 41%, in favour of the majority spin."]}, "run_times": {"this_property": ["r²SCAN single point with band energies (6 atoms, 1,152 k-points, bands at 105 k-points, spin-polarised): 24 s on 4 vCPUs (AMD EPYC).", "r²SCAN single point with band energies, 7 runs (6 atoms, 1,152 k-points, spin-polarised): from 12 s (bands at 320 k-points) to 37 s (bands at 748 k-points) on 16 vCPUs (AMD EPYC), summing to 2.2 min.", "BoltzTraP2, band interpolation and Boltzmann transport, 4 runs (6 atoms): from 9 s (12 bands, 105 irreducible k-points) to 25 s (12 bands, 1,496 irreducible k-points) on 4 vCPUs (AMD EPYC), summing to 57 s.", "Together these used 41 vCPU-minutes."]}}